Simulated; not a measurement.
{"formula": "Mg2Mo3O8", "space_group": "P6_3mc", "property": "infrared spectrum", "method": {"name": "r²SCAN+U (U = 2.7 eV on Mo), from the harmonic vibrations at Γ and the Born charges", "program": "dft", "known_error": "In our tests of r²SCAN on 200 measured infrared and Raman lines of 41 crystals, half of the frequencies were within 1.6% and nine in ten within 7%, soft ones worst, but no intensity was compared with a measurement."}, "notes": ["By symmetry, the optical modes are 13E2, seen in Raman spectra alone; 9A1 + 12E1, seen in both Raman and infrared spectra; and 3A2 + 10B1 + 3B2, seen in neither.", "The lines are at their harmonic, transverse frequencies. Stability away from Γ wasn't calculated. Only some are described one by one, mostly the strongest. Intensities are areas, averaged over directions and for a mole of the formula as it's written. A relative one has the largest as 100, and is null where symmetry forbids the line. Brackets give the direction of the field that is absorbed. Only the main shares of the kinetic energy are given. A line with no motion named may still stretch bonds.", "The remaining notes are on the crystal's structure and ground state.", "In our tests on oxides, the gap in r²SCAN with a U missed measured ones by 0.5 eV on average, and was about as often too wide as too narrow.", "A U works against bonds between atoms of Mo or W, and favours moments in their place: in our tests with r²SCAN, it removed the pairs of MoO₂'s measured structure, and took the real La₂Mo₂O₇ from 9 to 67 meV per atom above the hull. This crystal has such bonds, so its energy above the hull is probably too high."], "caution": "Some of these results are doubtful; see the notes after them.", "values": {"infrared_active_lines": 21, "strongest_line_cm-1": 443, "its_intensity_km_per_mol": 1727, "total_intensity_km_per_mol": 9630, "highest_polar_longitudinal_frequency_cm-1": 855, "lines": [{"frequency_cm-1": 79, "symmetry": "E2", "relative_intensity": null, "raman_active": true, "kinetic_energy": "Mo 74%, O 23%"}, {"frequency_cm-1": 351, "symmetry": "E1 (⊥ c)", "relative_intensity": 37, "raman_active": true, "kinetic_energy": "Mg 73%, O 26%", "motion": "stretches Mg–O"}, {"frequency_cm-1": 353, "symmetry": "A1 (∥ c)", "relative_intensity": 35, "raman_active": true, "kinetic_energy": "Mg 59%, O 41%", "motion": "stretches Mg–O"}, {"frequency_cm-1": 380, "symmetry": "E1 (⊥ c)", "relative_intensity": 36, "raman_active": true, "kinetic_energy": "O 50%, Mo 31%, Mg 19%"}, {"frequency_cm-1": 443, "symmetry": "E1 (⊥ c)", "relative_intensity": 100, "raman_active": true, "kinetic_energy": "O 89%", "motion": "stretches Mo–O"}, {"frequency_cm-1": 469, "symmetry": "E1 (⊥ c)", "relative_intensity": 39, "raman_active": true, "kinetic_energy": "O 85%"}, {"frequency_cm-1": 485, "symmetry": "E1 (⊥ c)", "relative_intensity": 72, "raman_active": true, "kinetic_energy": "O 96%", "motion": "stretches Mo–O"}, {"frequency_cm-1": 518, "symmetry": "E1 (⊥ c)", "relative_intensity": 82, "raman_active": true, "kinetic_energy": "O 90%", "motion": "stretches Mo–O"}, {"frequency_cm-1": 751, "symmetry": "E1 (⊥ c)", "relative_intensity": 49, "raman_active": true, "kinetic_energy": "O 91%", "motion": "stretches Mo–O"}, {"frequency_cm-1": 853, "symmetry": "B1", "relative_intensity": null, "raman_active": false, "kinetic_energy": "O 86%", "motion": "stretches Mo–O"}], "all_absorbing_lines_cm-1": [201, 239, 273, 303, 330, 351, 353, 380, 393, 443, 469, 472, 485, 488, 518, 587, 588, 653, 741, 751, 809], "their_relative_intensities": [7, 1, 12, 1, 6, 37, 35, 36, 1, 100, 39, 0, 72, 27, 82, 8, 0, 3, 11, 49, 29]}, "structure": {"cell": {"a": 5.764, "c": 9.909}, "sites": [["Mg", "2b", "1/3", "2/3", 0], ["Mg", "2b", "1/3", "2/3", 0.4347], ["Mo", "6c", 0.1456, 0.8544, 0.6964], ["O", "2a", 0, 0, 0.0532], ["O", "2b", "1/3", "2/3", 0.8021], ["O", "6c", 0.1678, 0.8322, 0.3129], ["O", "6c", 0.4873, 0.5127, 0.5801]], "relaxed_in": "r²SCAN+U (U = 2.7 eV on Mo)", "starting_structure": "a measured one from the Crystallography Open Database"}, "ground_state": {"method": "r²SCAN+U", "program": "dft", "energy_above_hull_meV_per_atom": 68, "magnetic_order": "none"}, "notes_on_the_results": {"notes": ["The second strongest line, at 518 cm⁻¹, is 82% as strong as the strongest, so a small error could make them change places.", "The Born charges, as means over directions and each element's atoms, are 2.39 for Mg, 3.32 for Mo and −1.84 for O."]}, "run_times": {"this_property": ["r²SCAN+U DFPT Γ-point phonons, permittivity and Born charges with their ground state (26 atoms, 75 k-points, 144-point k-mesh for the field's response in a reduced basis): 24 min on 16 vCPUs (Intel Xeon)."]}}